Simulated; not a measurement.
{"formula": "NbSb2", "space_group": "I4/mcm", "property": "plasma frequency and Fermi velocity", "method": {"name": "r²SCAN", "program": "The DFT code and BoltzTraP2 26.3.1", "known_error": "In our tests on 28 metals, its plasma frequencies missed the measured ones by 13% in the median and were mostly too high, most of all in the magnets Fe and FeSn, at 1.7 and 2.6 times the measured."}, "notes": ["BoltzTraP2 interpolated the bands from 405 irreducible k-points. The sums over the Fermi surface are at 300 K, without spin–orbit coupling. The plasma frequency is Drude's, unscreened. All electrons are taken to have one mean free path λ, which isn't calculated. Correlations that make electrons heavier are left out."], "caution": "The crystal's structure or ground state is in some doubt; see the notes after the results.", "values": {"plasma_frequency_eV": 3.99, "rms_fermi_velocity_1e5_m_per_s": 4.64, "resistivity_times_mean_free_path_1e-16_ohm_m2": 15.5, "lowest_plasma_frequency_eV": 3.57, "highest_plasma_frequency_eV": 4.71, "resistivity_times_mean_free_path_along_best_axis_1e-16_ohm_m2": 10.8, "resistivity_times_mean_free_path_along_worst_axis_1e-16_ohm_m2": 19.8}, "structure": {"cell": {"a": 6.72, "c": 5.903}, "sites": [["Nb", "4a", 0, 0, 0.25], ["Sb", "8h", 0.1516, 0.6516, 0]], "relaxed_in": "r²SCAN", "starting_structure": "a calculated one from the Alexandria database"}, "ground_state": {"method": "r²SCAN", "program": "dft", "energy_above_hull_meV_per_atom": 103, "magnetic_order": "none"}, "notes_on_the_results": {"notes": ["The plasma frequency is 3.57 eV in the ab plane and 4.71 along c, with a root mean square of 3.99. On their own k-mesh, these sums have 0.63 states per eV and atom at the Fermi level.", "The resistivity times λ is 19.8 × 10⁻¹⁶ Ω m² in the ab plane and 10.8 along c, with a harmonic mean of 15.5.", "The remaining notes are on the crystal's structure and ground state.", "The crystal lies 103 meV per atom above another structure of this formula, a measured one (COD 2009932) in space group C2/m."]}, "run_times": {"this_property": ["r²SCAN single point with band energies, 2 runs (6 atoms, 7×7×7 k-mesh): 13 s (bands at 66 k-points) and 19 s (bands at 150 k-points) on 4 vCPUs (Intel Xeon).", "r²SCAN single point with band energies, 3 runs (6 atoms, 7×7×7 k-mesh): from 9 s (bands at 405 k-points) to 20 s (bands at 320 k-points) on 16 vCPUs (Intel Xeon), summing to 46 s.", "BoltzTraP2, band interpolation and Boltzmann transport, 3 runs (6 atoms, 5 bands): from 5 s (66 irreducible k-points) to 6 s (150 irreducible k-points) on 4 vCPUs (AMD EPYC), summing to 16 s.", "Together these used 15 vCPU-minutes."]}}